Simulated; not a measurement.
{"molecule": "GaMe(hfac)", "what": "The cross section and rate for the ionisation of (hexafluoroacetylacetonato)(methyl)gallium by electrons, with its polarisability, in the gas", "formula": "C6H4F6GaO2", "ligands": {"Me": "methyl", "hfac": "hexafluoroacetylacetonato"}, "about": "Each species is calculated as one molecule in vacuum, in its lowest form found. Molecules are chosen to fill series, and some have never been made.", "series": ["The ions of MMe(hfac), in the gas", "The ions of GaMeX, in the gas", "The ions of GaMeₙ(hfac), in the gas"], "method": {"structure": "The lowest form found of the neutral, a doublet, from starts that the learned potential OrbMol-v2 proposed. It was relaxed in ωB97X-D3(BJ), in PySCF.", "cross_section": "The binary-encounter-Bethe (BEB) model of Kim and Rudd (Phys. Rev. A 50, 3954), a formula with no fitted constant, on the binding and kinetic energies of Hartree–Fock orbitals from PySCF 2.15.1. Those are in def2-TZVP. The level with the largest share (100%) of the orbital that ωB97X-D3(BJ)'s ion lacks is moved to ωB97M-V's vertical ionisation energy, as is any that lies above that, and the others keep Hartree–Fock's energies, which are often too deep. The rates depend strongly on those levels, so they're rougher than the peak. It's the total over all the ions that a collision gives, but leaves out excitation followed by autoionisation. Orbitals of like energies are listed together. Atoms beyond Ne have that basis uncontracted, and SBKJC core potentials, after Huo and Kim (Chem. Phys. Lett. 319, 576). Ionisation from those cores is left out.", "on_G₀W₀'s_levels": "The same sum, on ωB97X-D3(BJ)'s orbitals in that basis, with their binding energies from PySCF's G₀W₀ (density-fitted, by analytic continuation), and with no level moved. Each estimates a band of the photoelectron spectrum, without spin–orbit coupling, though beyond about 20 eV a real band often breaks up into satellites. Levels that DFT puts deeper than 40 eV only keep DFT's energies, and are marked so. A level's make-up is Löwdin's, in the free atoms' orbitals. Each spin has levels of its own, which only roughly stand for the ion's multiplets.", "dipole_and_polarisability": "ωB97M-V without its VV10 term, in PySCF, with all electrons in x2c-TZVPPall and diffuse functions. The polarisability is the electronic part alone, from the dipole in small static fields."}, "checks_against_measurements": ["On 13 measured peak cross sections of main-group molecules (etchants, CO2 and halides of Si, Ga, Ge and Sn), BEB on Hartree–Fock's levels is off by a mean of 1.54 Å² (20.6%), and it misses the limits that were set beforehand (20% in values, 50% in their differences, and 85% of those with the right sign). Its mean signed error is -9.8%, and its largest is 3.71 Å². Its differences between related molecules are 38% off, and 10 of the 11 that are clearly not zero have the right sign. On those 13, BEB on G₀W₀'s levels is off by 22.7%, and misses the limits too. On 7 more (alcohols, oxides of nitrogen and C2H2), which are too few to judge, the two are off by 12.5% and 20.6%, or 16.1% and 19.5% with a rough value for SiMe4.", "The rates, and the cross sections away from the peak, aren't checked.", "On 240 measured photoelectron bands up to 20 eV, of 50 small closed-shell molecules with no metal (matched in order), G₀W₀ is off by a mean of 0.24 eV (1.6%) and at most 1.0 eV, which passes the limit of 3% that was set beforehand. On 58 measured first bands of closed shells, many with heavy atoms, G₀W₀ is off by a mean of 0.15 eV (1.3%) and at most 0.5 eV, which passes the limit of 3% that was set beforehand. Radicals' aren't checked.", "On 16 measured polarisabilities (of hydrides, halides, three metallocenes and OsO4), ωB97M-V is off by a mean of 0.31 Å³ (3.6%), which passes the limit of 6% that was set beforehand, as do its trends. It had no case like this one, so this counts as unchecked."], "vertical_ionisation_energy_eV": {"ωB97M-V": 7.13, "PBE0-D3(BJ)": 7.21, "r²SCAN-D4": 7.12, "B2GP-PLYP-D3(BJ)": 7.05}, "Hartree–Fock_orbitals_[binding_eV,kinetic_eV,electrons]": [[8.9, 51.1, 1, "moved to the ionisation energy"], [11.3, 37.5, 1], [12.0, 45.7, 1], [13.3, 70.1, 2], [13.4, 38.2, 2], [14.6, 58.0, 1], [14.9, 55.7, 2], [15.7, 46.9, 1], [16.2, 27.9, 3], [16.3, 37.9, 1], [16.4, 64.3, 5], [17.3, 60.2, 1], [17.5, 94.3, 4], [17.9, 88.1, 8], [18.4, 55.3, 2], [18.5, 69.7, 2], [19.2, 81.9, 7], [19.5, 75.7, 1], [20.8, 58.0, 2], [20.8, 65.9, 2], [22.2, 74.4, 8], [23.4, 60.5, 2], [24.2, 67.2, 1], [24.7, 71.7, 1], [26.5, 38.6, 2], [26.7, 68.1, 2], [27.7, 68.4, 1], [28.4, 66.8, 1], [29.9, 55.1, 2], [33.4, 342.0, 10], [37.8, 88.4, 2], [38.2, 73.1, 2], [44.3, 105.2, 8], [46.8, 91.2, 4], [124.6, 166.7, 6], [180.5, 88.5, 2], [307.3, 435.9, 8], [313.2, 436.5, 4], [560.3, 794.4, 4], [716.5, 1013.4, 12]], "BEB_cross_section_Å²": {"8 eV": 0.0908, "10 eV": 0.306, "12 eV": 0.526, "15 eV": 1.16, "20 eV": 3.52, "30 eV": 9.54, "50 eV": 16.4, "70 eV": 19.2, "100 eV": 20.4, "200 eV": 18.3, "500 eV": 12.0, "1000 eV": 7.64}, "its_peak": {"eV": 106, "Å²": 20.4}, "BEB_rate_coefficient_for_Maxwellian_electrons_m³_per_s": {"kT = 2 eV": {"value": 3.7e-16, "with_the_methods'_highest_and_lowest_ionisation_energies": [3.6e-16, 3.9e-16]}, "kT = 3 eV": {"value": 2.3e-15, "with_the_methods'_highest_and_lowest_ionisation_energies": [2.3e-15, 2.4e-15]}, "kT = 5 eV": {"value": 1.5e-14, "with_the_methods'_highest_and_lowest_ionisation_energies": [1.5e-14, 1.5e-14]}, "kT = 10 eV": {"value": 9.5e-14, "with_the_methods'_highest_and_lowest_ionisation_energies": [9.5e-14, 9.6e-14]}}, "on_G₀W₀'s_levels": {"G₀W₀_levels_[binding_eV,kinetic_eV,electrons,make-up]": [[7.3, 54.0, 1, "67% C 2p, 25% O 2p"], [10.1, 41.9, 1, "63% C 2p, 29% O 2p"], [10.7, 46.8, 1, "54% C 2p, 36% O 2p"], [11.7, 73.9, 2, "64% O 2p"], [12.7, 49.3, 2, "46% C 2p, 24% O 2p"], [13.2, 60.0, 2, "57% O 2p, 24% C 2p"], [13.4, 57.0, 1, "40% O 2p, 32% C 2p"], [14.0, 69.8, 1, "58% O 2p, 27% F 2p"], [14.5, 75.0, 4, "55% F 2p"], [14.7, 73.2, 1, "61% F 2p, 21% C 2p"], [15.0, 92.8, 5, "93% F 2p"], [15.5, 33.6, 3, "56% C 2p, 33% H 1s"], [15.5, 42.6, 1, "43% C 2p, 20% F 2p"], [15.5, 60.4, 2, "44% F 2p, 30% C 2p"], [15.5, 87.2, 6, "87% F 2p"], [16.5, 71.9, 1, "72% F 2p"], [16.5, 82.9, 7, "93% F 2p"], [16.6, 51.5, 2, "29% C 2p, 24% O 2p"], [17.1, 61.2, 2, "38% C 2p, 36% O 2p"], [18.2, 62.8, 2, "36% F 2p, 33% C 2p"], [18.7, 58.3, 2, "30% O 2p, 24% C 2p"], [19.9, 75.2, 8, "70% F 2p"], [20.8, 62.6, 2, "39% F 2p, 31% C 2p"], [21.7, 73.8, 2, "48% F 2p, 21% C 2p"], [23.4, 69.3, 2, "32% F 2p, 23% C 2s"], [23.6, 50.2, 2, "49% C 2s, 35% H 1s"], [24.2, 78.3, 1, "27% C 2s, 26% C 2p"], [24.4, 81.4, 1, "28% C 2p, 27% C 2s"], [25.4, 78.6, 1, "46% C 2s, 24% C 2p"], [25.7, 91.0, 1, "44% C 2s, 23% C 2p"], [27.7, 333.8, 10, "94% Ga 3d"], [31.9, 80.6, 2, "62% O 2s"], [32.3, 70.5, 2, "58% O 2s"], [37.8, 105.5, 8, "82% F 2s"], [40.5, 89.4, 4, "68% F 2s, 20% C 2s"], [106.7, 165.5, 6, "100% Ga 3p", "DFT's"], [157.5, 87.8, 2, "99% Ga 3s", "DFT's"], [281.2, 435.5, 8, "99% C 1s", "DFT's"], [286.5, 435.9, 4, "99% C 1s", "DFT's"], [524.0, 793.8, 4, "100% O 1s", "DFT's"], [674.6, 1012.8, 12, "100% F 1s", "DFT's"]], "BEB_cross_section_Å²": {"8 eV": 0.0615, "10 eV": 0.257, "12 eV": 0.605, "15 eV": 1.58, "20 eV": 5.29, "30 eV": 12.6, "50 eV": 20.3, "70 eV": 23.2, "100 eV": 24.2, "200 eV": 21.5, "500 eV": 13.9, "1000 eV": 8.84}, "its_peak": {"eV": 100, "Å²": 24.2}, "BEB_rate_coefficient_for_Maxwellian_electrons_m³_per_s": {"kT = 2 eV": 4.2e-16, "kT = 3 eV": 3e-15, "kT = 5 eV": 2.1e-14, "kT = 10 eV": 1.2e-13}, "agreement": "Its first level, at 7.34 eV, is 3% above ωB97M-V's vertical ionisation energy. Its peak is 19% above that on Hartree–Fock's levels, and its rate at kT = 3 eV is 29% above theirs."}, "in_ωB97M-V": {"dipole_moment_D": 5.35, "mean_polarisability_Å³": 16.5}, "atoms_in_ωB97X-D3(BJ)_Å": "Ga 0.000 0.000 0.000; C -0.683 -1.036 1.469; H -1.642 -0.619 1.809; H -0.823 -2.083 1.166; H 0.027 -0.997 2.308; F 2.112 0.478 -4.619; C 1.633 -0.402 -3.721; F 0.662 -1.117 -4.332; F 2.627 -1.270 -3.432; C 1.118 0.282 -2.480; O 0.660 -0.604 -1.566; C 1.123 1.665 -2.336; C 0.657 2.356 -1.223; C 0.698 3.861 -1.132; F 1.432 4.272 -0.076; F -0.538 4.382 -0.968; F 1.228 4.419 -2.236; O 0.128 1.796 -0.111; H 1.524 2.254 -3.160", "run_times": ["ωB97X-D3(BJ) relaxations of a neutral species, with its vibrations, and its single points in four functionals and with spin–orbit coupling, and its ions at that structure, its Hartree–Fock orbitals and its dipole in small fields, in PySCF (19 atoms): 2,741 s on 16 vCPUs (AMD EPYC).", "ωB97X-D3(BJ) single points of a neutral and its cation, with the neutral's Hartree–Fock orbitals and G0W0 levels, in PySCF (19 atoms): 1,189 s on 16 vCPUs (AMD EPYC)."]}